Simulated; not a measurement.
{"formula": "SrAlGeH", "space_group": "P3m1", "property": "elastic stiffness", "method": {"name": "r²SCAN, from the stresses under strains of about 1% with the atoms relaxed, at 0 K", "program": "dft", "known_error": "In our tests of r²SCAN on semiconductors and insulators without moments, the bulk modulus was typically 6% from the measured one (167 crystals), and the shear modulus 4%, mostly too high (57)."}, "notes": ["The constants are the independent ones, in Voigt's notation, with x along a and y in the plane of a and b.", "The first three moduli are a polycrystal's, as Hill's means of Reuss's and Voigt's bounds, and they give the sound speeds and the Debye temperature. The hydrostatic bulk modulus is a single crystal's, in the limit of zero pressure. The minimum conductivity is Cahill's estimate of what vibrations alone would carry in the same solid fully disordered, at high temperature, and isn't the crystal's.", "An elastically stable crystal can still have unstable vibrations."], "structure": {"cell": {"a": 4.24, "c": 4.99}, "sites": [["Sr", "1a", 0, 0, 0], ["Al", "1b", "1/3", "2/3", 0.4578], ["Ge", "1c", "2/3", "1/3", 0.5601], ["H", "1b", "1/3", "2/3", 0.1111]], "relaxed_in": "r²SCAN", "starting_structure": "a calculated one from the Materials Project"}, "values": {"bulk_modulus_GPa": 53.7, "shear_modulus_GPa": 43.6, "young_modulus_GPa": 103, "poisson_ratio": 0.18, "elastically_stable": true, "elastic_constants_GPa": {"C11": 144, "C12": 36.2, "C13": 20.7, "C33": 71.9, "C44": 41.9, "C14": -15.2}, "density_g_per_cm3": 4.02, "hydrostatic_bulk_modulus_GPa": 50.2, "bulk_modulus_bounds_GPa": [50.2, 57.3], "shear_modulus_bounds_GPa": [40.7, 46.4], "universal_anisotropy_index": 0.84, "bulk_over_shear_modulus": 1.23, "young_moduli_along_x_y_z_GPa": [123, 123, 67.1], "linear_compressibilities_along_x_y_z_per_TPa": [4.23, 4.23, 11.5], "longitudinal_sound_speed_km_per_s": 5.27, "transverse_sound_speed_km_per_s": 3.29, "mean_sound_speed_km_per_s": 3.62, "debye_temperature_K": 401, "minimum_lattice_thermal_conductivity_W_per_m_K": 0.91}, "ground_state": {"method": "r²SCAN", "program": "dft", "energy_above_hull_meV_per_atom": 0, "magnetic_order": "none"}, "notes_on_the_results": {"notes": ["The remaining notes are on the crystal's structure and ground state.", "At its size, the gap in r²SCAN is typically 20 to 40% too narrow, by our tests, and can be under half the real one."]}, "run_times": {"this_property": ["r²SCAN relaxation in a fixed cell for the elastic constants, 4 runs (4 atoms, 288 k-points): from 14 s to 21 s (both of those: 4 steps) on 4 vCPUs (AMD EPYC), summing to 73 s."]}}